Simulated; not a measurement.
{"formula": "EuTa2O6", "space_group": "Pnma", "property": "magnetic ground state among collinear orders", "method": {"name": "r²SCAN", "program": "dft", "known_error": "On compounds whose moments are Eu's in our tests, it told rightly whether a magnet has a net moment or is an antiferromagnet in 40 of 65, gave a net moment to 25 of the 51 antiferromagnets, and gave moments to all 6 that have no magnetic order. Its competing phases and elements may have used any of our builds. Put on one zero, their energies agreed within 0.13 meV per atom in nine of ten, but about one magnetic run in fifty ended in another state."}, "notes": ["The moments are spins alone, and a site's is that within a sphere whose radius is about 0.4 of its atom's shortest bond.", "The values with spin–orbit coupling rest on a further run, with no atom moved and the spins started along c. All the others leave it out.", "r²SCAN can make the volume of a compound of divalent Eu 5% too small.", "r²SCAN puts europium's filled 4f states too high, so the real gap may be much wider than r²SCAN's.", "The ground state's band edges weren't searched for again with spin–orbit coupling, so its gap with that may be too wide. The ground state's two gaps alone don't show whether spin–orbit coupling has inverted the bands."], "caution": "Some of these results are doubtful; see the notes after them.", "values": {"magnetic_order": "antiferromagnetic", "kind_of_order_is_decided_in_this_method": true, "net_moment_μB_per_formula_unit": 0.0, "site_moments_μB": {"Eu": [6.62, -6.62]}, "with_spin_orbit": {"sizes_of_spin_moments_μB": {"Eu": 6.58}}, "without_it_on_the_same_k_points": {"sizes_of_spin_moments_μB": {"Eu": 6.62}}, "list_of_orders": [{"order": "the ground state's order (spins opposed in all of the Eu–Eu pairs at 3.96 Å, none at 5.52 Å and all at 6.00 Å)", "energy_meV_per_magnetic_atom": -7.2}, {"order": "spins opposed in all of the Eu–Eu pairs at 3.96 Å, none at 5.52 Å and none at 6.00 Å", "energy_meV_per_magnetic_atom": -6.8}, {"order": "spins opposed in half of the Eu–Eu pairs at 3.96 Å, none at 5.52 Å and all at 6.00 Å", "energy_meV_per_magnetic_atom": -5.1}, {"order": "spins opposed in half of the Eu–Eu pairs at 3.96 Å, all at 5.52 Å and none at 6.00 Å", "energy_meV_per_magnetic_atom": -5.0}, {"order": "parallel spins", "energy_meV_per_magnetic_atom": 0}]}, "structure": {"cell": {"a": 11.095, "b": 7.63, "c": 5.518}, "sites": [["Eu", "4c", 0.0425, 0.25, 0.0431], ["Ta", "8d", 0.1417, 0.5038, 0.54], ["O", "4c", 0.1458, 0.25, 0.4612], ["O", "4c", 0.3732, 0.25, 0.1428], ["O", "8d", 0.0238, 0.5373, 0.2774], ["O", "8d", 0.2122, 0.0518, 0.8665]], "relaxed_in": "r²SCAN", "starting_structure": "a measured one from the Crystallography Open Database"}, "ground_state": {"method": "r²SCAN", "program": "dft", "energy_above_hull_meV_per_atom": 0}, "notes_on_the_results": {"notes": ["By their coarse meshes of k-points, the list's energies can be several meV off.", "Spins are opposed in all of the Eu–Eu pairs at 3.96 Å and in none at 5.52 Å. The spins form alternating (110) layers, 3.1 Å apart.", "This is the lowest state found from 15 collinear starts. The list's distances and energies, per Eu, are from rougher runs with fewer k-points, on the structure relaxed from parallel spins. With the full k-points, and relaxed only where that promised a gain, this state lies 6.9 meV per Eu below parallel spins. Relaxing this order promised next to no gain, so its structure is the one to which the parallel start relaxed. The list leaves out further states, from −4.3 up."]}}